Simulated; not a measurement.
{"formula": "KBa2P5O15", "space_group": "Pc", "property": "electronic permittivity and Born charges", "method": {"name": "HSE06 perturbation theory, with the ions held, on the structure from r²SCAN", "program": "dft", "known_error": "In our tests of HSE06 on 19 crystals without moments, the electronic permittivity was typically 2% from the measured one, and at worst 35% too low."}, "notes": ["The indices and the reflectance, at normal incidence, hold well below the gap and above the vibrations, and the polarisability is by Clausius and Mossotti's relation. A single permittivity is a mean over directions, and the single index and the reflectance follow from the mean electronic permittivity. The principal indices are listed lowest first, and the birefringence is their spread.", "Tensors have x along a and y in the plane of a and b, and a Born tensor is that of the atom at its site's listed position, with a row for each direction of the field. An element's sites are numbered in the structure's order.", "The structure's stability wasn't tested in HSE06.", "The remaining notes are on the crystal's structure and ground state.", "The gap in r²SCAN is typically 20 to 30% too narrow, by our tests."], "values": {"electronic_permittivity": 2.45, "refractive_index": 1.56, "principal_refractive_indices": [1.556, 1.568, 1.57], "birefringence": 0.014, "reflectance_below_the_gap": 0.049, "electronic_polarisability_Å3_per_formula_unit": 26.7, "electronic_permittivity_tensor": [[2.44, 0, 0.02], [0, 2.47, 0], [0.02, 0, 2.45]], "born_charges_e": [{"site": "K", "mean": 1.24, "tensor": [[1.31, -0.04, -0.06], [-0.06, 1.15, -0.01], [0, 0.03, 1.25]]}, {"site": "Ba1", "mean": 2.71, "tensor": [[2.68, 0.08, 0.19], [0.06, 2.82, -0.09], [0.12, 0.02, 2.65]]}, {"site": "Ba2", "mean": 2.71, "tensor": [[2.81, -0.21, -0.09], [-0.06, 2.76, 0.15], [-0.12, 0.18, 2.57]]}, {"site": "P1", "mean": 3.52, "tensor": [[3.61, 0.33, -0.07], [-0.03, 3.27, 0.07], [0.33, -0.36, 3.67]]}, {"site": "P2", "mean": 3.5, "tensor": [[3.51, 0.12, -0.36], [-0.05, 3.39, 0], [0.21, 0.06, 3.61]]}, {"site": "P3", "mean": 3.43, "tensor": [[3.41, 0.27, 0.32], [-0.22, 3.44, 0.36], [-0.44, -0.07, 3.44]]}, {"site": "P4", "mean": 3.57, "tensor": [[3.52, -0.22, 0.1], [0.37, 3.8, -0.16], [0.2, 0.16, 3.4]]}, {"site": "P5", "mean": 3.49, "tensor": [[3.15, -0.46, 0.49], [0.13, 3.82, 0.02], [0.39, 0.18, 3.49]]}, {"site": "O1", "mean": -1.58, "tensor": [[-1.41, 0.1, -0.03], [0.04, -1.63, 0.61], [-0.01, 0.41, -1.69]]}, {"site": "O2", "mean": -1.73, "tensor": [[-1.39, 0.68, -0.54], [0.55, -1.76, 0.71], [-0.52, 0.81, -2.04]]}, {"site": "O3", "mean": -1.53, "tensor": [[-1.42, 0.53, -0.05], [0.37, -2.04, 0.24], [-0.12, 0.3, -1.13]]}, {"site": "O4", "mean": -1.74, "tensor": [[-1.88, 0.13, 0.91], [-0.04, -1.03, 0.23], [1.18, 0.06, -2.31]]}, {"site": "O5", "mean": -1.58, "tensor": [[-1.29, 0.39, 0.24], [0.33, -1.91, -0.23], [0.14, -0.27, -1.54]]}, {"site": "O6", "mean": -1.5, "tensor": [[-1.17, -0.38, -0.02], [-0.18, -2.27, 0.06], [0.09, 0.1, -1.05]]}, {"site": "O7", "mean": -1.58, "tensor": [[-1.5, -0.01, -0.39], [0, -1.09, 0.1], [-0.31, -0.02, -2.16]]}, {"site": "O8", "mean": -1.48, "tensor": [[-1.58, -0.49, -0.3], [-0.42, -1.73, -0.04], [-0.13, -0.1, -1.12]]}, {"site": "O9", "mean": -1.76, "tensor": [[-1.83, 0.42, -1.03], [0.42, -1.12, 0.53], [-1.14, 0.46, -2.33]]}, {"site": "O10", "mean": -1.77, "tensor": [[-0.99, -0.35, 0.11], [-0.09, -3.25, 0.59], [0.02, 0.47, -1.07]]}, {"site": "O11", "mean": -1.58, "tensor": [[-1.63, 0.34, 0.2], [0.35, -1.48, -0.33], [0.33, -0.36, -1.62]]}, {"site": "O12", "mean": -1.54, "tensor": [[-1.34, 0.2, 0.08], [0.1, -1.72, -0.65], [-0.03, -0.55, -1.55]]}, {"site": "O13", "mean": -1.79, "tensor": [[-3.34, -0.37, 0.08], [-0.4, -1.06, -0.02], [-0.09, -0.01, -0.98]]}, {"site": "O14", "mean": -1.43, "tensor": [[-1.76, -0.13, -0.02], [-0.24, -1.28, -0.18], [-0.18, -0.21, -1.23]]}, {"site": "O15", "mean": -1.6, "tensor": [[-1.47, -0.02, 0.22], [-0.02, -1.08, 0.09], [0.09, 0.06, -2.24]]}]}, "structure": {"cell": {"a": 8.651, "b": 7.33, "c": 13.798, "beta": 128.36}, "sites": [["K", "2a", 0, 0.1435, 0.0025], ["Ba", "2a", 0.1784, 0.336, 0.3782], ["Ba", "2a", 0.5906, 0.3711, 0.2899], ["P", "2a", 0.091, 0.3999, 0.6072], ["P", "2a", 0.3821, 0.1611, 0.9825], ["P", "2a", 0.4149, 0.8465, 0.2823], ["P", "2a", 0.7582, 0.3464, 0.6189], ["P", "2a", 0.8024, 0.0477, 0.1854], ["O", "2a", 0.1966, 0.4483, 0.1984], ["O", "2a", 0.2381, 0.2337, 0.6443], ["O", "2a", 0.2753, 0.0048, 0.4737], ["O", "2a", 0.3237, 0.2132, 0.8508], ["O", "2a", 0.3558, 0.3296, 0.0324], ["O", "2a", 0.4159, 0.0475, 0.2714], ["O", "2a", 0.5743, 0.3544, 0.4882], ["O", "2a", 0.5945, 0.2641, 0.8328], ["O", "2a", 0.6101, 0.1166, 0.0546], ["O", "2a", 0.7609, 0.166, 0.6845], ["O", "2a", 0.8145, 0.1231, 0.2905], ["O", "2a", 0.8112, 0.5, 0.7049], ["O", "2a", 0.9367, 0.3012, 0.6159], ["O", "2a", 0.9699, 0.0834, 0.1843], ["O", "2a", 0.9908, 0.4439, 0.4748]], "relaxed_in": "r²SCAN", "starting_structure": "a measured one from the Crystallography Open Database"}, "ground_state": {"method": "r²SCAN", "program": "dft", "energy_above_hull_meV_per_atom": 6, "magnetic_order": "none"}, "run_times": {"this_property": ["HSE06 single point (46 atoms, 4 k-points): 29 s on 16 vCPUs (Intel Xeon).", "HSE06 DFPT permittivity and Born charges with their ground state (46 atoms, 4 k-points, further k-points of its own for the field's response): 4.1 min on 16 vCPUs (Intel Xeon).", "Together these used 73 vCPU-minutes."]}}